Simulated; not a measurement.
{"formula": "Ni3TiSn2(PO4)6", "space_group": "R3", "property": "relaxed structure and formation energy", "method": {"name": "r²SCAN+U (U = 2.4 eV on Ni and 1.4 eV on Ti)", "program": "dft", "known_error": "On oxides and halides with a U in our tests, it missed measured formation enthalpies by 0.03 eV per atom and volumes by 1% on average. Its competing phases and elements may have used any of our builds. Put on one zero, their energies agreed within 0.13 meV per atom in nine of ten, but about one magnetic run in fifty ended in another state."}, "notes": ["A learned potential took the relaxation's first steps, and DFT finished it. No distortion of lower symmetry was looked for, except any that an order of spins or orbitals brings, so the crystal may be unstable against one.", "The values with spin–orbit coupling rest on a further run, with no atom moved and the spins started along c. All the others leave it out.", "The hull is built from a list of measured and predicted phases of these elements, in the same method. Most of those were relaxed by a learned potential and then loosely by DFT, which in a few left the potential's cell as it was.", "The energies of the metals with a U, and of O₂, F₂ and Cl₂, each have a shift that is fitted to measured formation enthalpies.", "A label such as Ni1 counts that element's sites, in the structure's order.", "The formation energy is relative to Ni's fitted energy, Ti's fitted energy, grey Sn, black P (measured enthalpies usually start from red P or else from white P, which lies higher) and O₂'s fitted energy.", "In our tests on oxides of divalent Mn or Ni, the gap in r²SCAN with a U was mostly too narrow, by up to 1.8 eV.", "r²SCAN+U can choose the wrong magnetic order, or give one to a crystal that really has none."], "structure": {"cell": {"a": 8.617, "c": 20.288}, "sites": [["Ni", "3a", 0, 0, 0], ["Ni", "3a", 0, 0, 0.2044], ["Ni", "3a", 0, 0, 0.4971], ["Ti", "3a", 0, 0, 0.701], ["Sn", "3a", 0, 0, 0.3533], ["Sn", "3a", 0, 0, 0.8531], ["P", "9b", 0.0356, 0.3675, 0.2653], ["P", "9b", 0.038, 0.668, 0.7682], ["O", "9b", 0.003, 0.8347, 0.7763], ["O", "9b", 0.0141, 0.1812, 0.2821], ["O", "9b", 0.0151, 0.1975, 0.6594], ["O", "9b", 0.1251, 0.6682, 0.8317], ["O", "9b", 0.1331, 0.4537, 0.204], ["O", "9b", 0.1365, 0.6834, 0.7061], ["O", "9b", 0.162, 0.4918, 0.5913], ["O", "9b", 0.1614, 0.6704, 0.0908]], "relaxed_in": "r²SCAN+U (U = 2.4 eV on Ni and 1.4 eV on Ti)", "before_relaxation": {"source": "a calculated one from the Alexandria database", "space_group": "R3", "cell": {"a": 8.688, "c": 20.604}, "sites": [["Ni", "3a", 0, 0, 0], ["Ni", "3a", 0, 0, 0.2036], ["Ni", "3a", 0, 0, 0.4971], ["Ti", "3a", 0, 0, 0.7006], ["Sn", "3a", 0, 0, 0.3531], ["Sn", "3a", 0, 0, 0.8526], ["P", "9b", 0.0364, 0.3686, 0.2651], ["P", "9b", 0.0389, 0.6679, 0.7678], ["O", "9b", 0.0047, 0.8353, 0.7754], ["O", "9b", 0.016, 0.1824, 0.2813], ["O", "9b", 0.0156, 0.1966, 0.6588], ["O", "9b", 0.1254, 0.6674, 0.8307], ["O", "9b", 0.1335, 0.4548, 0.2043], ["O", "9b", 0.1357, 0.6819, 0.7059], ["O", "9b", 0.162, 0.4915, 0.5917], ["O", "9b", 0.1615, 0.6706, 0.0912]]}}, "values": {"formation_energy_eV_per_atom": -2.206, "energy_above_hull_meV_per_atom": 98, "band_gap_eV": 2.54, "gap_is_direct": false, "least_direct_gap_eV": 2.64, "density_g_per_cm3": 3.94, "volume_Å3_per_atom": 12.08, "magnetic_order": "ferrimagnetic", "kind_of_order_is_decided_in_this_method": true, "net_moment_μB_per_formula_unit": 2.0, "formation_energy_with_spin_orbit_eV_per_atom": -2.204, "band_gap_with_spin_orbit_eV": 2.53, "dimensions_of_bonding": 3, "is_polar": true, "nearest_neighbours_Å": {"P–O": 1.48, "Ti–O": 1.84, "Ni–O": 1.95, "Sn–O": 2.07}, "neighbours": {"Ni1 and Ni3": "6 O at 1.95 to 2.14 Å [NiO₆ octahedron, angles 74 to 104°]", "Ni2": "6 O (3 at 1.97 and 3 at 2.18 Å) [NiO₆ octahedron, uneven bonds, angles 73 to 105°]", "Ti": "6 O (3 at 1.84 and 3 at 2.10 Å) [TiO₆ octahedron, uneven bonds, angles 73 to 101°]", "Sn1 and Sn2": "6 O at 2.07 to 2.12 Å", "P1 and P2": "4 O at 1.48 to 1.62 Å", "O1": "1 P at 1.62 Å, 1 Ti at 2.10 Å and 1 Sn at 2.12 Å", "O2, O7 and O8": "1 P at 1.56 to 1.58 Å, 1 Sn at 2.07 to 2.09 Å and 1 Ni at 2.11 to 2.18 Å", "O3": "1 P at 1.55 Å and 1 Ti at 1.84 Å (P–O–Ti 153°)", "O4, O5 and O6": "1 P at 1.48 to 1.49 Å and 1 Ni at 1.95 to 1.97 Å (P–O–Ni 144 to 147°)"}, "shortest_distances_of_other_pairs_Å": {"Ni–Sn": 2.92, "Ti–Sn": 3.09}, "lowest_mixture_of_other_formulas": [{"formula": "SnP2O7", "space_group": "P-1", "share_of_atoms": 0.463, "formation_energy_eV_per_atom": -2.341, "structure_is_from": "the Materials Project"}, {"formula": "Ni3(PO4)2", "space_group": "P2_1/c", "share_of_atoms": 0.301, "formation_energy_eV_per_atom": -1.996, "structure_is_from": "the Materials Project"}, {"formula": "NiTi2O2(PO4)2", "space_group": "P2_1/c", "share_of_atoms": 0.208, "formation_energy_eV_per_atom": -2.706, "structure_is_from": "the Materials Project"}, {"formula": "SnO2", "space_group": "P4_2/mnm", "share_of_atoms": 0.028, "formation_energy_eV_per_atom": -1.968, "structure_is_from": "the Materials Project"}], "energy_above_that_mixture_meV_per_atom": 98}, "notes_on_the_results": {"notes": ["Through its 6 O, each Ni shares a face with 1 Sn, and corners with 6 P. Through its 6 O, Ti shares a face with 1 Sn, and corners with 6 P. Through its 6 O, Sn1 shares faces with 2 Ni, and corners with 6 P. Through its 6 O, Sn2 shares faces with 1 Ni and 1 Ti, and corners with 6 P. Through its 4 O, each P shares corners with 3 Ni, 1 Ti and 2 Sn.", "No other structure of this formula was found to lie lower.", "Occupations of the d shells' natural orbitals, out of 1 for each spin, with U = 2.4 eV on Ni and 1.4 eV on Ti: Ni1, majority 1.00 × 3, 0.99 × 2 and minority 1.00 × 2, 0.99, 0.12 × 2; Ni2, majority 1.00 × 3, 0.99 × 2 and minority 1.00 × 2, 0.99, 0.11 × 2; Ni3, majority 1.00 × 3, 0.99 × 2 and minority 1.00 × 2, 0.99, 0.12 × 2; Ti, 0.27 × 2, 0.18 × 2, 0.15 in both spins.", "The band gap runs from the top of the valence bands at a point near k = (0, 0, 1.28) in the majority spin to the bottom of the conduction bands at Γ in the other. The least direct gap within one spin lies at a point near k = (0, 0, 0.24). Here k is in the reciprocal axes of the conventional cell."]}, "run_times": {"relaxation_and_ground_state": ["The learned potential PET-OMat, first guess at the structure, which DFT may not use (36 atoms): 13 s on 4 vCPUs (AMD EPYC).", "r²SCAN+U single point, 22 runs (spin-polarised): from 12 s (36 atoms, 3×3×3 k-mesh, light settings) to 2.4 min (72 atoms, 54 k-points) on 16 vCPUs (AMD EPYC), summing to 12 min.", "r²SCAN+U single point (36 atoms, 3×3×3 k-mesh, light settings): 22 s on 4 vCPUs (AMD EPYC).", "r²SCAN+U relaxation (36 atoms, 3×3×3 k-mesh, spin-polarised, 8 steps): 33 s on 16 vCPUs (AMD EPYC).", "r²SCAN+U single point with band energies, 4 runs (36 atoms, spin-polarised): from 27 s (16 k-points, bands at 16 k-points) to 78 s (108 k-points, bands at 45 k-points) on 16 vCPUs (AMD EPYC), summing to 4.0 min.", "r²SCAN+U+SOC single point with band energies (36 atoms, 16 k-points, bands at 16 k-points): 46 s on 16 vCPUs (AMD EPYC).", "Together these used 4.6 vCPU-hours."]}}